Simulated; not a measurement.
{"formula": "YInTeO6", "space_group": "P-31c", "property": "electric field gradients and quadrupole couplings", "method": {"name": "r²SCAN", "program": "dft", "known_error": "In our tests on 74 crystals, 83 quadrupole couplings of various elements lay typically 10% from the measured ones, and within 25% four times in five, though small ones can be far off."}, "notes": ["The gradients are for atoms at rest. Vzz is the tensor's principal value of largest size. A coupling is the size of eQVzz/h, for the isotope's tabulated quadrupole moment Q (Stone, IAEA, INDC(NDS)-0833, 2021).", "Spin–orbit coupling is left out, which can move the gradients at and beside In and Te. In our tests it moved some heavy elements' by next to nothing, and Bi's in Bi₂Se₃ by over half.", "The remaining notes are on the crystal's structure and ground state.", "The gap in r²SCAN is typically 20 to 30% too narrow, by our tests."], "structure": {"cell": {"a": 5.349, "c": 9.566}, "sites": [["Y", "2b", 0, 0, 0], ["In", "2c", "1/3", "2/3", 0.25], ["Te", "2d", "2/3", "1/3", 0.25], ["O", "12i", 0.0329, 0.3704, 0.6363]], "relaxed_in": "r²SCAN", "starting_structure": "a calculated one from the Alexandria database"}, "values": {"sites": {"Y": {"Vzz_1e21_V_per_m2": -0.39, "asymmetry": 0.0}, "In": {"Vzz_1e21_V_per_m2": 7.24, "asymmetry": 0.0, "Vzz_axis": "along c", "isotope": "115In", "quadrupole_coupling_size_MHz": 135, "highest_NQR_line_MHz": 22.5}, "Te": {"Vzz_1e21_V_per_m2": 2.18, "asymmetry": 0.0}, "O": {"Vzz_1e21_V_per_m2": 10.2, "asymmetry": 0.77, "isotope": "17O", "quadrupole_coupling_size_MHz": 6.33, "highest_NQR_line_MHz": 1.74}}}, "ground_state": {"method": "r²SCAN", "program": "dft", "energy_above_hull_meV_per_atom": 34, "magnetic_order": "none"}, "notes_on_the_results": {"notes": ["By Löwdin's projections, In's p orbital along the axis of Vzz holds 0.37 electrons, and the two across it 0.41 each on average. These counts move charge from anions to cations, so they compare only between sites with like neighbours, and to about 0.03 electron. In our tests an imbalance of under 0.2 electron followed the gradient poorly."]}, "run_times": {"this_property": ["r²SCAN single point with electric field gradients (18 atoms, 196 k-points): 12 s on 4 vCPUs (AMD EPYC).", "r²SCAN single point (18 atoms, 196 k-points): 20 s on 4 vCPUs (AMD EPYC).", "Together these used 2.1 vCPU-minutes."]}}